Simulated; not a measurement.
{"formula": "YCuSnSe3", "space_group": "P2_1/m", "property": "spin–orbit splittings at the band edges", "method": {"name": "r²SCAN with spin–orbit coupling", "program": "dft", "known_error": "In our tests on 11 semiconductors with no atom heavier than tellurium, r²SCAN's split-off energies were typically 5% under the measured ones (in Carrier and Wei, arXiv:cond-mat/0403409), while its gaps are usually too narrow, and its spin splittings have had only one test against measurement (Sakano et al., arXiv:1205.3005)."}, "notes": ["The bands, and so the gap, were made self-consistent with spin–orbit coupling, with no atom moved.", "The crystal has an inversion, which with time reversal keeps every level twofold, so no band's spins are split.", "Coordinates of k are in the reciprocal axes of the conventional cell.", "The remaining notes are on the crystal's structure and ground state.", "r²SCAN puts Cu's and Ag's filled d levels too high, so such a compound's gap is typically 0.6 to 1.1 eV too narrow, and can close."], "caution": "The crystal's structure or ground state is in some doubt; see the notes after the results.", "values": {"r²SCAN_gap_without_the_coupling_eV": 1.22, "r²SCAN_gap_with_the_coupling_eV": 1.2, "valence_top_at": "near k = (0.41, 0.07, −0.47)", "conduction_bottom_at": "near k = (0, 0, 0.17)", "valence_spin_splitting_meV": 0, "valence_spin_splitting_coefficient_α_eV_Å": 0, "conduction_spin_splitting_meV": 0, "conduction_spin_splitting_coefficient_α_eV_Å": 0}, "structure": {"cell": {"a": 8.479, "b": 4.022, "c": 8.912, "beta": 103.37}, "sites": [["Y", "2e", 0.1727, 0.25, 0.1702], ["Cu", "2e", 0.578, 0.25, 0.5773], ["Sn", "2e", 0.684, 0.25, 0.2372], ["Se", "2e", 0.0693, 0.25, 0.8363], ["Se", "2e", 0.2763, 0.25, 0.4945], ["Se", "2e", 0.5992, 0.25, 0.8618]], "relaxed_in": "r²SCAN", "starting_structure": "a calculated one from the Open Quantum Materials Database"}, "ground_state": {"method": "r²SCAN", "program": "dft", "energy_above_hull_meV_per_atom": 57, "magnetic_order": "none"}, "notes_on_the_results": {"notes": ["Without the coupling, neither edge is a threefold level that lies clear of the other bands, so no split-off energy is given.", "The remaining notes are on the crystal's structure and ground state.", "The crystal's relaxation moved far from the starting structure."]}, "run_times": {"this_property": ["r²SCAN+SOC single point with band energies (12 atoms, 36 k-points, with a search for the band edges over many further k-points): 18 s on 16 vCPUs (AMD EPYC)."]}}